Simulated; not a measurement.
{"formula": "AlVAsO6", "space_group": "P4_2nm", "property": "magnetic ordering temperature, exchange couplings and magnons", "method": {"name": "r²SCAN+U (U = 1 eV on V) fit to collinear orders' energies, with a classical Monte Carlo", "program": "The DFT code and UppASD 6.0.2", "known_error": "On oxides and fluorides with a U it was mostly too low, and came within a quarter of the measured ordering temperature for 7 of 9 in our first test but only 1 of 11 in a second, where it gave 0.1 to 2 times the measured one, and it was far too high for a ferromagnetic iodide."}, "notes": ["The couplings are from the energies of collinear orders, with the relaxed crystal held. 14 runs were made, in cells of up to 36 atoms. The k-meshes have 32 to 64 points.", "The magnons are from linear spin-wave theory without anisotropy.", "The Curie–Weiss temperature is much rougher than an ordering temperature, and can have the wrong sign where couplings compete.", "A coupling's neighbours are the number of such pairs that an atom of its first site has, on average.", "With the same couplings, quantum spins S would have mean-field and Curie–Weiss temperatures (S + 1)/S times as large as these classical ones.", "With a U the couplings and magnons may still be too strong. Classical spins order too low, which can hide that in the temperature.", "The remaining notes are on the crystal's structure and ground state.", "r²SCAN+U can choose the wrong magnetic order, or give one to a crystal that really has none.", "A U can give moments to a compound with one d electron that really has none, as it does the metal SrVO₃, and VO₂, whose ions really pair."], "values": {"neel_temperature_K": 22, "mean_field_temperature_K": 30, "curie_weiss_temperature_K": -31, "model_keeps_the_order": true, "magnon_bandwidth_meV": 17, "fastest_magnon_speed_km_per_s": 10.0, "slowest_magnon_speed_km_per_s": 5.2, "mean_spins_with_what_they_induce_μB": {"V": 1.0}, "chief_couplings": [{"pair": "V–V", "distance_Å": 4.38, "neighbours": 4, "spins": "parallel", "J_meV": 0.07}, {"pair": "V–V", "distance_Å": 5.31, "neighbours": 4, "spins": "opposed", "J_meV": -1.59}, {"pair": "V–V", "distance_Å": 5.31, "neighbours": 4, "spins": "opposed", "J_meV": -0.39}, {"pair": "V–V", "distance_Å": 6.2, "neighbours": 2, "spins": "parallel", "J_meV": -0.09}, {"pair": "V–V", "distance_Å": 8.63, "neighbours": 2, "spins": "parallel", "J_meV": -0.07}]}, "structure": {"cell": {"a": 4.384, "c": 8.632}, "sites": [["Al", "2a", 0, 0, 0], ["V", "2a", 0, 0, 0.3319], ["As", "2a", 0, 0, 0.665], ["O", "4c", 0.1916, 0.1916, 0.8274], ["O", "4c", 0.1938, 0.1938, 0.5048], ["O", "4c", 0.2029, 0.2029, 0.1622]], "relaxed_in": "r²SCAN+U (U = 1 eV on V)", "starting_structure": "a calculated one from the Alexandria database"}, "ground_state": {"method": "r²SCAN+U", "program": "dft", "energy_above_hull_meV_per_atom": 0, "magnetic_order": "antiferromagnetic"}, "notes_on_the_results": {"notes": ["They are fitted to E = −Σ J e·e over pairs of unit vectors, so a positive J favours parallel spins. There are 5 couplings, out to 8.6 Å, which take in those of longer bonds. The fit has no separate term for 3 bonds within that reach. The fit misses the energies by 0.02 meV per spin, where those energies span 7.9 meV per spin.", "All of one atom's couplings add up to: V +7.87 meV. In such a sum each counts as positive where it favours this order. In the model, parallel spins lie 7.9 meV per spin above this order, with the structure held.", "In the model this order is stable against every small turn, so no spiral, canting or other order lies lower."]}, "run_times": {"this_property": ["r²SCAN+U single point, 11 runs (spin-polarised): from 15 s (18 atoms, 64 k-points) to 55 s (36 atoms, 32 k-points) on 4 vCPUs (AMD EPYC), summing to 6.9 min.", "r²SCAN+U single point, 3 runs (36 atoms, spin-polarised): from 16 s (32 k-points) to 17 s (36 k-points) on 16 vCPUs (AMD EPYC), summing to 49 s.", "UppASD, classical Heisenberg Monte Carlo temperature scan with the model's ground state and spin waves (2 spins and 16 couplings per cell, supercells of some thousands of spins): 28 s on 16 vCPUs (AMD EPYC).", "Together these used 48 vCPU-minutes."]}}